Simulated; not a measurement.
{"material": "amorphous SiO₂/largely crystalline HfO₂ with an oxide layer of 75% La and 25% Dy", "family": "dipole layers between amorphous silica and largely crystalline hafnia", "design": {"dopant": "La", "codopant": "Dy", "share": 25}, "added_cations_1e14_per_cm2": {"Dy": 1.81, "La": 5.44}, "method": "Learned potentials made this structure. NEP89 quenched the two films, and PET-MAD relaxed them, and then, with every mass set to 25 u, melted the middle of the stack at 5000 K, held it at 3200 K for 4.5 ps, cooled it to 1400 K in 9 ps and then to 100 K, and relaxed it. r²SCAN in our DFT code at 500 eV (PAW, Γ point, dipole correction) then relaxed it for up to 12 steps, towards 0.12 eV/Å. Atoms tagged 0 stayed where the potentials put them, and those tagged 2 moved as one body. The undoped stacks' and crystalline oxides' values were calculated beforehand in our DFT code, with the same PAW files. A threshold shift is the vacuum step of a blank, which is the same stack with a layer of HfO₂, less this stack's. The learned potential is poor for open 4f shells, so it melted Y in place of Dy, and only the DFT relaxation tells the two apart. There Dy is trivalent, with its 4f electrons held in the core, so their levels are left out of the gap.", "check_against_measurements": "This method missed its check: for six elements, differences between mean shifts were 0.32 V off, where 0.25 was allowed and predicting no change gives 0.44. That supports a large change's direction, and not its size. The other quantities are unchecked. Measured with Dy alone, in other stacks: about −0.25 V from a 1 nm cap, of which an unknown share reached the interface (Van Elshocht et al., Journal of Vacuum Science and Technology B 27, 209, 2009).", "limits": "There is no silicon channel, gate metal or fixed charge, and the layer was put at the interface by hand. The potentials have no explicit long-range electrostatics. PET-MAD's energies favour large dipoles more than r²SCAN's do, so it probably exaggerates differences between layers. The slab's free faces can set its gap. The melt's height is fixed by an assumed volume for each oxide, which the added thickness mostly repeats.", "note": "This is one small glass. Its step scatters from glass to glass by 0.6 to 1.2 V, depending on the layer, so only the mean of many is a prediction. A state's shares are as our DFT code divides it among the atoms, and another division would give other shares.", "caution": "Some of these results are doubtful; see the notes after them.", "zero_of_the_shifts": "The blank only adds HfO₂ to HfO₂, which should shift nothing, yet its vacuum step lies 0.26 ± 0.05 V from that of the stack with no layer, for an unknown cause. So the zero of these shifts is unsure by about that much, and those from the blank were mostly more negative than the measured ones.", "threshold_shift_of_all_cells_V": {"mean": -0.62, "standard_error": 0.06, "cells": 127, "mean_from_the_stack_with_no_layer": -0.359}, "r2SCAN": {"vacuum_step_hafnia_less_silica_eV": -0.667, "slab_gap_eV": 3.113, "highest_filled_state_shares": {"O": 0.92, "Si": 0.0, "Hf": 0.02, "La": 0.06, "Dy": 0.0}, "lowest_empty_state_shares": {"O": 0.41, "Si": 0.02, "Hf": 0.06, "La": 0.06, "Dy": 0.45}, "threshold_shift_V": -0.703, "largest_force_left_eV_per_angstrom": 0.092, "dopants": {"Dy": {"effective_coordination_number": 4.23, "oxygen_bond_angstrom": 2.207, "share_of_its_oxygens_on_Si": 0.44, "share_of_its_oxygens_on_Hf": 0.33}, "La": {"effective_coordination_number": 5.41, "oxygen_bond_angstrom": 2.41, "share_of_its_oxygens_on_Si": 0.32, "share_of_its_oxygens_on_Hf": 0.56}}, "Si_O_Si_bridges": 44, "oxygens_on_one_Si": 8, "O_O_bonds": 0}, "structure_from_the_learned_potentials": {"cell_angstrom": [10.5, 10.5, 30.0], "elements": "O O Si O O O O Si Si O O Si O O O Si O O Si Si Si O O Si O O O Si O O Si Si O O O O O Si Si O O O Si Si O O Si O O Si O O O O O O O O O Si O Si Si O O O O Si Si O O Si Hf O O O Hf Hf O O O Hf O Hf O Hf Hf O O Hf Hf O O O O Hf O O O O Hf Hf O Hf Hf O O O O O O O O O Hf Hf Hf Hf O O O O O Hf O O Hf O O O O Hf O O O Hf Hf O O O Hf O O O La O O O O O O La Dy La Dy O La La O O La O O O", "tags": "10001011101011000110110111110011001110110101000100010101111001010000100011221212111121222222212221121212211211221112122212211111111212221122122111111111111111111111", "positions_angstrom": [[9.132, 4.877, 12.25], [0.514, 7.755, 8.25], [7.578, 5.099, 6.288], [5.448, 2.96, 7.642], [8.641, 2.344, 13.111], [6.96, 9.418, 6.071], [7.55, 9.214, 13.044], [8.593, 3.365, 11.866], [2.597, 0.531, 9.732], [1.35, 4.02, 5.704], [2.402, 10.132, 13.506], [0.034, 3.964, 6.688], [9.706, 2.772, 10.808], [4.908, 9.493, 12.758], [3.249, 5.728, 5.934], [6.077, 6.374, 8.542], [7.47, 6.648, 5.714], [9.927, 6.144, 10.063], [9.897, 1.236, 10.335], [3.808, 7.034, 6.698], [5.597, 2.741, 11.188], [5.628, 4.915, 12.809], [5.039, 7.69, 5.869], [8.415, 2.143, 14.722], [1.112, 6.026, 12.108], [6.561, 9.277, 10.556], [6.01, 1.268, 10.688], [5.372, 5.963, 11.627], [6.71, 7.757, 7.975], [0.316, 5.029, 7.88], [7.042, 0.252, 10.029], [3.29, 9.595, 12.312], [4.504, 6.445, 8.072], [2.979, 3.756, 7.775], [7.101, 3.445, 11.264], [1.06, 1.015, 10.261], [9.48, 7.548, 12.267], [4.164, 3.02, 8.599], [10.008, 6.135, 11.689], [7.243, 1.146, 15.151], [4.05, 3.232, 5.451], [1.993, 6.309, 9.694], [5.555, 2.891, 6.036], [8.921, 8.362, 13.575], [9.461, 0.794, 8.882], [3.743, 1.508, 9.008], [9.966, 0.881, 7.353], [3.344, 0.107, 11.07], [0.534, 10.145, 7.04], [2.902, 4.169, 6.184], [2.411, 9.718, 8.779], [6.021, 6.062, 10.129], [6.595, 4.036, 5.524], [4.642, 2.524, 12.456], [0.008, 2.388, 7.076], [8.503, 0.462, 10.888], [6.02, 7.297, 12.279], [3.725, 5.875, 11.605], [2.679, 8.194, 11.673], [0.559, 6.25, 8.891], [9.084, 4.483, 6.122], [6.271, 8.857, 12.078], [1.488, 8.949, 7.694], [4.73, 3.581, 10.033], [8.576, 0.774, 6.542], [6.12, 1.372, 5.861], [6.996, 5.216, 7.824], [7.029, 0.372, 6.797], [2.368, 6.666, 11.242], [2.605, 8.134, 6.808], [6.599, 0.377, 8.421], [6.583, 7.89, 6.351], [1.726, 2.018, 19.342], [3.124, 7.713, 18.822], [6.572, 5.595, 24.541], [1.653, 0.347, 22.735], [4.389, 3.858, 20.366], [2.764, 9.094, 23.016], [0.272, 5.615, 20.293], [9.43, 3.845, 22.536], [8.38, 3.694, 18.904], [4.321, 7.641, 16.988], [3.042, 9.156, 20.92], [9.755, 3.88, 20.429], [4.13, 2.097, 24.505], [1.737, 9.194, 19.334], [0.178, 0.343, 24.122], [4.183, 0.348, 22.541], [9.379, 2.096, 24.496], [2.767, 2.096, 23.025], [8.014, 5.594, 23.013], [9.377, 5.599, 24.492], [6.574, 9.09, 24.541], [3.024, 2.106, 20.92], [1.321, 2.095, 24.549], [5.429, 0.341, 24.126], [4.181, 3.844, 22.541], [0.341, 9.102, 20.789], [7.445, 9.025, 17.115], [6.9, 3.842, 22.734], [4.415, 7.248, 20.376], [5.427, 7.342, 24.119], [0.425, 7.773, 18.628], [5.428, 3.843, 24.126], [8.016, 2.094, 23.018], [5.598, 5.563, 20.555], [3.106, 5.556, 20.733], [1.65, 3.845, 22.735], [5.855, 3.732, 18.768], [8.238, 7.387, 19.05], [9.428, 7.343, 22.529], [6.9, 0.343, 22.731], [8.285, 5.513, 20.814], [3.209, 3.356, 18.667], [7.013, 2.111, 19.395], [0.175, 3.844, 24.124], [7.118, 9.26, 19.047], [2.764, 5.596, 23.019], [1.32, 5.597, 24.543], [9.432, 0.348, 22.534], [8.326, 7.276, 14.612], [4.178, 7.342, 22.535], [6.573, 2.091, 24.545], [4.444, 0.331, 20.411], [8.301, 2.101, 20.944], [0.319, 2.099, 20.794], [9.668, 0.346, 20.463], [5.544, 2.095, 20.769], [4.898, 3.668, 15.449], [5.624, 7.095, 18.549], [3.06, 0.403, 18.902], [0.175, 7.344, 24.116], [8.297, 9.182, 20.843], [1.647, 7.345, 22.724], [4.13, 9.092, 24.491], [8.014, 9.093, 23.011], [7.066, 5.546, 19.048], [5.528, 9.061, 20.372], [6.898, 7.344, 22.724], [1.322, 9.091, 24.541], [9.727, 7.341, 20.417], [9.379, 9.095, 24.486], [4.128, 5.597, 24.496], [0.478, 3.459, 18.622], [4.319, 1.96, 16.863], [8.071, 3.627, 15.274], [5.579, 7.329, 15.512], [5.789, 0.572, 18.724], [2.563, 1.957, 15.478], [9.893, 1.855, 15.401], [3.059, 6.278, 16.477], [9.275, 7.464, 16.783], [9.47, 3.857, 16.922], [1.811, 5.584, 18.261], [1.054, 0.458, 14.91], [9.946, 9.327, 14.361], [6.245, 9.602, 15.259], [6.66, 5.434, 14.903], [7.803, 5.586, 17.124], [8.296, 0.474, 18.97], [3.523, 3.776, 13.838], [0.124, 5.565, 16.672], [0.56, 0.344, 18.853], [4.249, 9.594, 16.473]]}, "structure_after_r2SCAN": {"cell_angstrom": [10.5, 10.5, 30.0], "elements": "O O Si O O O O Si Si O O Si O O O Si O O Si Si Si O O Si O O O Si O O Si Si O O O O O Si Si O O O Si Si O O Si O O Si O O O O O O O O O Si O Si Si O O O O Si Si O O Si Hf O O O Hf Hf O O O Hf O Hf O Hf Hf O O Hf Hf O O O O Hf O O O O Hf Hf O Hf Hf O O O O O O O O O Hf Hf Hf Hf O O O O O Hf O O Hf O O O O Hf O O O Hf Hf O O O Hf O O O La O O O O O O La Dy La Dy O La La O O La O O O", "tags": "10001011101011000110110111110011001110110101000100010101111001010000100011221212111121222222212221121212211211221112122212211111111212221122122111111111111111111111", "positions_angstrom": [[9.165, 4.945, 12.21], [0.514, 7.755, 8.25], [7.578, 5.099, 6.288], [5.448, 2.96, 7.642], [8.631, 2.469, 13.118], [6.96, 9.418, 6.071], [7.523, 9.264, 13.026], [8.611, 3.445, 11.84], [2.593, 0.536, 9.73], [1.35, 4.02, 5.704], [2.321, 10.133, 13.47], [0.034, 3.964, 6.688], [9.717, 2.781, 10.808], [4.885, 9.568, 12.767], [3.249, 5.728, 5.934], [6.077, 6.374, 8.542], [7.47, 6.648, 5.714], [9.928, 6.192, 10.054], [9.895, 1.243, 10.336], [3.808, 7.034, 6.698], [5.657, 2.775, 11.159], [5.68, 4.963, 12.815], [5.039, 7.69, 5.869], [8.464, 2.492, 14.755], [1.119, 6.094, 12.089], [6.531, 9.294, 10.558], [6.056, 1.309, 10.651], [5.382, 5.986, 11.63], [6.71, 7.757, 7.975], [0.316, 5.029, 7.88], [7.058, 0.251, 10.029], [3.269, 9.621, 12.31], [4.504, 6.445, 8.072], [2.979, 3.756, 7.775], [7.139, 3.515, 11.19], [1.054, 1.018, 10.266], [9.501, 7.646, 12.24], [4.164, 3.02, 8.599], [10.02, 6.217, 11.68], [7.206, 1.634, 15.27], [4.05, 3.232, 5.451], [2.003, 6.306, 9.679], [5.555, 2.891, 6.036], [8.914, 8.436, 13.554], [9.461, 0.794, 8.882], [3.743, 1.508, 9.008], [9.966, 0.881, 7.353], [3.337, 0.137, 11.071], [0.534, 10.145, 7.04], [2.902, 4.169, 6.184], [2.411, 9.718, 8.779], [6.031, 6.086, 10.129], [6.595, 4.036, 5.524], [4.756, 2.513, 12.451], [0.008, 2.388, 7.076], [8.519, 0.451, 10.893], [5.947, 7.35, 12.283], [3.73, 5.853, 11.587], [2.738, 8.203, 11.637], [0.559, 6.25, 8.891], [9.084, 4.483, 6.122], [6.227, 8.9, 12.087], [1.488, 8.949, 7.694], [4.734, 3.592, 10.025], [8.576, 0.774, 6.542], [6.12, 1.372, 5.861], [6.996, 5.216, 7.824], [7.029, 0.372, 6.797], [2.391, 6.679, 11.223], [2.605, 8.134, 6.808], [6.599, 0.377, 8.421], [6.583, 7.89, 6.351], [1.783, 2.557, 19.382], [3.192, 8.263, 18.832], [6.674, 6.127, 24.557], [1.755, 0.879, 22.751], [4.452, 4.386, 20.376], [2.866, 9.626, 23.033], [0.339, 6.157, 20.303], [9.532, 4.377, 22.553], [8.436, 4.226, 18.954], [4.392, 8.165, 17.0], [3.126, 9.694, 20.932], [9.833, 4.417, 20.451], [4.232, 2.629, 24.522], [1.786, 9.715, 19.367], [0.28, 0.876, 24.138], [4.285, 0.88, 22.557], [9.481, 2.628, 24.513], [2.869, 2.629, 23.042], [8.116, 6.126, 23.03], [9.479, 6.132, 24.509], [6.676, 9.622, 24.558], [3.108, 2.624, 20.935], [1.423, 2.627, 24.565], [5.531, 0.873, 24.142], [4.283, 4.376, 22.558], [0.418, 9.628, 20.828], [7.474, 9.548, 17.094], [7.002, 4.374, 22.75], [4.482, 7.776, 20.387], [5.53, 7.874, 24.136], [0.461, 8.332, 18.617], [5.53, 4.375, 24.143], [8.118, 2.626, 23.035], [5.676, 6.103, 20.603], [3.185, 6.084, 20.728], [1.753, 4.377, 22.752], [5.919, 4.274, 18.837], [8.286, 7.902, 19.035], [9.53, 7.876, 22.546], [7.002, 0.875, 22.748], [8.371, 6.06, 20.837], [3.263, 3.866, 18.689], [7.068, 2.645, 19.436], [0.278, 4.377, 24.141], [7.189, 9.793, 19.036], [2.866, 6.128, 23.036], [1.422, 6.129, 24.559], [9.534, 0.88, 22.551], [8.362, 7.337, 14.586], [4.28, 7.874, 22.552], [6.675, 2.623, 24.562], [4.512, 0.851, 20.428], [8.382, 2.624, 20.959], [0.399, 2.637, 20.836], [9.734, 0.882, 20.482], [5.621, 2.614, 20.804], [4.85, 3.933, 15.495], [5.669, 7.586, 18.564], [3.124, 0.929, 18.899], [0.277, 7.876, 24.133], [8.38, 9.701, 20.831], [1.749, 7.877, 22.741], [4.232, 9.624, 24.508], [8.116, 9.625, 23.028], [7.12, 6.068, 19.099], [5.607, 9.584, 20.357], [7.0, 7.876, 22.74], [1.424, 9.623, 24.558], [9.783, 7.881, 20.413], [9.482, 9.627, 24.503], [4.231, 6.129, 24.513], [0.522, 3.975, 18.646], [4.297, 2.179, 16.883], [8.25, 4.047, 15.177], [5.676, 7.779, 15.562], [5.839, 1.102, 18.745], [2.573, 2.131, 15.29], [9.921, 2.072, 15.382], [3.115, 6.836, 16.505], [9.265, 7.91, 16.743], [9.472, 4.355, 16.966], [1.868, 6.105, 18.28], [1.04, 0.655, 14.848], [9.868, 9.461, 14.369], [6.332, 10.036, 15.16], [6.545, 5.701, 15.017], [7.812, 5.987, 17.136], [8.356, 1.007, 18.984], [3.57, 3.811, 13.749], [0.123, 6.054, 16.745], [0.625, 0.878, 18.899], [4.334, 10.121, 16.422]]}, "notes_on_the_results": {"known_limit": "Where our DFT code holds a lanthanide's 4f shell in the core, it uses pslibrary's PAW files with an added f projector. That projector was set by agreement with VASP, so a repeat in VASP isn't wholly independent. "}, "run_times": ["melt and quench of 2 cells with the learned potential PET-MAD, 64 runs (164 atoms): 2,838 to 6,521 s each on 4 vCPUs (AMD EPYC, Intel Xeon).", "r²SCAN relaxation in our DFT code, 127 runs (164 atoms): 148 to 838 s each on 16 vCPUs (AMD EPYC, Intel Xeon).", "HSE06 single point in our DFT code, 4 runs (164 atoms): 502 to 893 s each on 16 vCPUs (AMD EPYC, Intel Xeon)."]}